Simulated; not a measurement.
{"formula": "Tl2HfBr5Cl", "space_group": "I4mm", "property": "refractive index and optical absorption", "method": {"name": "r²SCAN+rVV10 by independent particles, moved to HSE06's gap, without excitons, local fields, phonons or spin–orbit coupling", "program": "dft", "known_error": "In our tests on 54 crystals with direct gaps over 1.2 eV, it missed the refractive index measured below the gap by 3% on average, while Abbe numbers were about a quarter too high, and absorption near the edge was often only half the measured."}, "notes": ["If p, d or f levels of Tl form a band edge, spin–orbit coupling mixes them, which can brighten a weak or forbidden transition, though not one that parity forbids, and can shrink the spread between polarisations.", "The onsets rest on HSE06's gap, which is too narrow in such halides, and leave out excitons, which lower a real edge and so take back part of that error. In our tests on five, that gap lay from 1.5 eV under the measured edge of absorption to 0.3 above it.", "In our tests on five halides of Tl or Pb, HSE06's gap with the coupling was 0.4 to 1.0 eV narrower than the measured one.", "The remaining notes are on the crystal's structure and ground state.", "The gap of a halide in r²SCAN+rVV10 is typically 25 to 35% too narrow, by our tests.", "With spin–orbit coupling a gap in r²SCAN+rVV10 is usually too narrow, so it needn't be nearer the real one than the gap without."], "caution": "Some of these results are doubtful; see the notes after them.", "structure": {"cell": {"a": 7.383, "c": 10.113}, "sites": [["Tl", "4b", 0, 0.5, 0], ["Hf", "2a", 0, 0, 0.2509], ["Br", "2a", 0, 0, 0.9944], ["Br", "8c", 0.2494, 0.2494, 0.2465], ["Cl", "2a", 0, 0, 0.4902]], "relaxed_in": "r²SCAN+rVV10", "starting_structure": "a calculated one from the Alexandria database"}, "values": {"refractive_index_at_long_wavelengths": 2.1, "electronic_permittivity": 4.4, "refractive_index_at_589_nm": 2.18, "birefringence_at_long_wavelengths": 0.003, "birefringence_at_589_nm": 0.003, "abbe_number": 19, "onset_of_direct_absorption_at_1_per_μm_eV": 4.23, "onset_above_band_gap_eV": 0.17, "onset_of_direct_absorption_at_10_per_μm_eV": 4.53, "direct_absorption_at_589_nm_per_μm": 0, "efficiency_of_an_ideal_solar_cell_0.5_μm_thick_by_direct_absorption_percent": 0.0}, "ground_state": {"method": "r²SCAN+rVV10", "program": "dft", "energy_above_hull_meV_per_atom": 10, "magnetic_order": "none"}, "notes_on_the_results": {"notes": ["Every transition is moved up by 0.75 eV, which makes the least direct gap 4.09 eV, as in HSE06. The band gap in HSE06 is 4.06 eV, and without phonons nothing is absorbed between the two.", "The transition across r²SCAN+rVV10's least direct gap, at Γ, is weak: its Kane energy 2|p|²/m is 0.03 eV, as a mean over polarisations (0.04 across c and 0.00 along c). That is summed over the 2 transitions within about 0.03 eV of the lowest. The first transition at that point whose mean Kane energy is 1 eV or more lies 0.49 eV higher.", "Some polarisation reaches 1 per μm at 4.21 eV, and at 4.30 eV all of them do, a spread of 0.09 eV. By axis, it is first reached at 4.30 eV across c and 4.21 eV along c.", "Up to 11 eV, the mean ε₂, smoothed by 0.1 eV, has peaks of 5.8 at 4.9 eV, 6.0 at 7.0 eV and 4.3 at 10.4 eV.", "Spin–orbit coupling, which is left out, narrows the least direct gap by 0.14 eV, and may move the onsets by as much.", "The remaining notes are on the crystal's structure and ground state.", "The crystal's relaxation moved far from the starting structure.", "The crystal's strongest bonds, judged by their lengths, formed layers before its relaxation, and now form a three-dimensional network."]}, "run_times": {"this_property": ["HSE06 single point with band energies (9 atoms, 3×3×3 k-mesh, bands at 5 k-points): 29 s on 16 vCPUs (Intel Xeon).", "r²SCAN+rVV10 single point with independent-particle optics (9 atoms, 75 k-points, 101 bands, k·p interpolation between the k-points): 62 s on 4 vCPUs (Intel Xeon).", "r²SCAN+rVV10 single point with independent-particle optics (9 atoms, 75 k-points, 1 k-point for the optics, 26 empty bands): 38 s on 4 vCPUs (Intel Xeon).", "Together these used 14 vCPU-minutes."]}}